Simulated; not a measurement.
{"formula": "La2CrPdAs2O2", "space_group": "P-4m2", "property": "altermagnetism and spin splitting", "method": {"name": "r²SCAN", "program": "dft", "known_error": "Its classing of a given order agreed with a second analysis for all 137 antiferromagnets in our tests, so it is as sure as the calculated order and structure."}, "notes": ["The remaining notes are on the crystal's structure and ground state.", "r²SCAN can give a metal moments that are too large, or that the real one lacks, and can choose the wrong order."], "values": {"is_altermagnet": false, "largest_spin_moment_within_a_sphere_μB": 2.86}, "structure": {"cell": {"a": 4.11, "c": 8.869}, "sites": [["La", "2g", 0, 0.5, 0.364], ["Cr", "1a", 0, 0, 0], ["Pd", "1b", 0.5, 0.5, 0], ["As", "2g", 0, 0.5, 0.8384], ["O", "1c", 0.5, 0.5, 0.5], ["O", "1d", 0, 0, 0.5]], "relaxed_in": "r²SCAN", "starting_structure": "a calculated one from the Open Quantum Materials Database"}, "ground_state": {"method": "r²SCAN", "program": "dft", "energy_above_hull_meV_per_atom": 0, "magnetic_order": "antiferromagnetic"}, "notes_on_the_results": {"notes": ["In the calculated order, spins are parallel out to 8.22 Å, and opposed in all of the Cr–Cr pairs at 8.87 Å and in none at 9.19 Å. The real crystal's pattern can be another.", "It isn't an altermagnet, since a translation takes one spin's atoms to the other's, which makes the two spins' bands the same at every k-point. None of the orders that were searched is one."]}}